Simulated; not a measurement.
{"step": "CH3CH* → CH3C* + H*", "face": "IrSi(011)", "about": "Part of a network of reactions for the thermal atomic layer deposition of IrSi on itself. The slab was cut from the crystal at rev-vdW-DF2's lattice (a = 5.556, b = 3.295, c = 6.265 Å), and is 7.4 Å thick, with its lowest 50% of atoms held and Si outermost. In rev-vdW-DF2 it had the lowest surface energy, by only 1 to 3%, of 38 endings of 9 low-index faces that aren't polar, each in its smallest cell, at chemical potentials midway between those of the film's equilibria with its two neighbouring solids. In rev-vdW-DF2's tests of this slab with Cl, CO and an adatom, a finer k-mesh than the energies' moved an energy of adsorption by up to 0.03 eV (1.6%), and more held layers by 0.07 eV (4.1%), where the percentages are of those energies' mean size.", "method": "Plane-wave PAW DFT in our DFT code. rev-vdW-DF2 made the structures and vibrations, from starts that learned potentials proposed, and r²SCAN+rVV10, optB88-vdW and RPBE are single points on those structures. optB88-vdW is close kin to rev-vdW-DF2, so their agreement shows little, and RPBE has no dispersion, so it binds large fragments too weakly. A star marks what is adsorbed. Each fragment is alone in its cell on a clean face, where a film that grows is crowded and rough. Energies are electronic, with no zero-point energy unless they say so. The slab is Ir48Si48, with its lowest 48 atoms held, in a cell of 1.57 nm² by 25 Å, with a dipole correction. Its k-mesh is 2×2 shifted for structures and 2×2 shifted for energies, which are extrapolated from a Gaussian smearing of 0.2 eV. Each energy had a search for lower electronic states. rev-vdW-DF2's also tested for a magnet, and the other methods have spin only where it found one. Wavenumbers are with the slab held still, so by the reduced mass the stretch of a bond to one of its atoms is too low, by up to about half where that atom is much the lighter. Reactants and products are each at their lowest found, and apart, from runs that aren't among those timed here. Atoms count as bonded within 1.22 times the sum of their covalent radii plus 0.1 Å, and hollows of different stacking aren't told apart.", "search": "The learned potential PET-MAD began 18 scans and 40 guesses with the bonds half made, and refined the lowest, which it also tried at 24 other places. Another learned potential climbed from 32 copies of the lowest tops. DFT tried 2 of the lowest paths, and a lower one may exist. Moves between sites and conformers are taken to be faster than the step. One calculator jumped between all these structures, which is the likely cause of any warning on its trajectory's energy.", "known_errors": ["Against 15 barriers of small molecules on Ru, Rh, Ir and NiAl, derived from measurements (three are those of functionals that match molecular beams, one of them RPBE), the mean absolute error was 0.41 eV (46% of the mean size) in rev-vdW-DF2, 0.50 (55%) in r²SCAN+rVV10, 0.35 (39%) in optB88-vdW and 0.16 (18%) in RPBE. On average rev-vdW-DF2 put the 7 from the gas 0.56 eV (77%) too low, the 5 splittings on the surface 0.29 eV (31%) too low and the 3 recombinations 0.28 eV (22%) too high. In rev-vdW-DF2, 29 differences between them of over 0.2 eV (0.87 on average) were 58% off, and 86% had the right sign. So rev-vdW-DF2 missed our pass mark (0.2 eV and 25%, with differences under 50% off and 85% right in sign). RPBE met it. Trends between faces are barely tested. No measured case had a halogen, a precursor or a large ligand, or was on Mo or a silicide.", "A random 162 steps were searched again on PET-MAD alone, about three times as hard and from another seed. In rev-vdW-DF2 its top was over 0.1 eV lower (about 14% of a typical barrier) in 24, and that much higher in 11. Only 10 of the lower ones were converged saddles that lead to the products, and those were at most 0.5 eV lower.", "As a test of the program alone, VASP made r²SCAN+rVV10 single points on the same structures for 1099 steps of smaller fragments without spin. Its barriers differed from our DFT code's by a mean 0.004 eV (0.6% of their mean size), and by at most 0.03."], "outcome": "The top is a saddle that was converged on DFT's forces, with a negative curvature along its mode. DFT relaxations from its two sides gave the structures before and after it. Those could stop at 0.05 eV/Å, so either may be a shelf and no true minimum.", "top_above_the_reactants_eV": {"rev-vdW-DF2": 1.13, "r²SCAN+rVV10": 1.19, "optB88-vdW": 1.21, "RPBE": 1.22, "range": "0.09 eV, 8% of their mean size (0.08 eV without RPBE)"}, "reaction_energy_eV": {"rev-vdW-DF2": 0.55, "r²SCAN+rVV10": 0.62, "optB88-vdW": 0.52, "RPBE": 0.5, "range": "0.12 eV, 22% of their mean size (0.10 eV without RPBE)", "signs": "agree"}, "rates": {"about": "By transition-state theory, at kT/h over the highest in free energy of the top and the two sides, with no tunnelling, diffusion or count of equivalent paths. Where two fragments meet, a constant is per site, and is to be multiplied by both coverages. The adsorbate's atoms vibrate harmonically on a rigid slab, with imaginary modes and those under 50 cm⁻¹ raised to that, which understates the entropy of what is loosely bound.", "°C": [200, 300, 400], "forward": {"rev-vdW-DF2_zero_point_change_to_the_top_eV": -0.15, "rev-vdW-DF2_prefactor_over_the_top_at_300_°C_per_s": "7.4e+12", "log10_rate_constant_per_s": {"rev-vdW-DF2": [2.3, 4.2, 5.6], "r²SCAN+rVV10": [1.6, 3.6, 5.1], "optB88-vdW": [1.5, 3.5, 5.0], "RPBE": [1.3, 3.4, 4.9], "range": [1.0, 0.8, 0.7], "range_without_RPBE": [0.8, 0.7, 0.6]}}, "backward": {"rev-vdW-DF2_zero_point_change_to_the_top_eV": -0.02, "rev-vdW-DF2_prefactor_over_the_top_at_300_°C_per_s": "1.3e+12", "log10_rate_constant_per_s": {"rev-vdW-DF2": [6.1, 7.2, 7.9], "r²SCAN+rVV10": [6.2, 7.2, 8.0], "optB88-vdW": [5.0, 6.3, 7.1], "RPBE": [4.5, 5.9, 6.8], "range": [1.7, 1.3, 1.2], "range_without_RPBE": [1.2, 0.9, 0.9]}}}, "in_rev-vdW-DF2": {"apart": {"CH3CH*": "C to 1 Ir and 1 Si", "CH3C*": "C to 2 Ir", "H*": "H to 1 Ir"}, "along_the_path": {"before": {"eV_against_the_top_on_the_structures_mesh": -0.58, "parting_C1–H2_Å": 1.11, "bonded": "C to 1 Ir and 1 Si"}, "top": {"eV_against_the_top_on_the_structures_mesh": 0.0, "parting_C1–H2_Å": 1.61, "bonded": "C to 2 Ir and 1 Si; H to 1 Ir"}, "after": {"eV_against_the_top_on_the_structures_mesh": -0.59, "parting_C1–H2_Å": 2.73, "bonded": "C to 2 Ir and 1 Si; H to 2 Ir"}}, "at_the_top": {"bonds_to_the_slab_Å": {"C1–Si(s)": [1.85], "C1–Ir(s)": [2.13, 2.27], "H2–Ir(s)": [1.66]}, "own_bonds_Å": {"C1–C3": 1.5, "C3–H4": 1.1, "C3–H5": 1.1, "C3–H6": 1.1}, "bader_charge_e": -0.81, "bader_charges_e": {"C1": -0.9, "H2": -0.01, "C3": 0.06, "H4": 0.02, "H5": 0.01, "H6": 0.01}, "work_function_eV": {"clean": 4.95, "with_it": 4.73}, "d_band_centre_of_the_bonded_atoms_when_clean_eV": -2.11, "largest_move_of_a_slab_atom_Å": 0.38, "wavenumbers_cm-1": "765i 163 190 270 347 396 485 539 992 1006 1098 1343 1407 1419 1997 2901 2962 2972", "structure_Å": "C1 0.00 0.00 0.90; H2 -0.25 1.59 0.88; C3 -0.69 -0.07 2.23; H4 -0.13 0.48 3.00; H5 -1.72 0.34 2.18; H6 -0.77 -1.12 2.55; Ir(s) -0.84 -0.90 -0.84; Ir(s) 0.65 1.65 -0.51; Si(s) 1.61 -0.68 0.28"}}, "run_times": ["a search for a fragment's poses with the learned potential PET-MAD (102 atoms): 132 s on 16 vCPUs (AMD EPYC).", "a search for a step's saddles with the learned potential PET-MAD (102 atoms): 1,004 s on 16 vCPUs (AMD EPYC).", "rev-vdW-DF2 search for a saddle and its ends in our DFT code, with the learned potential PET-MAD choosing the steps (102 atoms): 778 s on 16 vCPUs (AMD EPYC).", "rev-vdW-DF2 relaxation of a slab in our DFT code (96 atoms): 55 s on 16 vCPUs (AMD EPYC).", "rev-vdW-DF2 single point on a slab in our DFT code, with a search for lower electronic states, 3 runs (96 to 102 atoms): 29 to 465 s each on 16 vCPUs (AMD EPYC).", "r²SCAN+rVV10 single point on a slab in our DFT code, with a search for lower electronic states, 2 runs (96 to 102 atoms): 116 to 295 s each on 16 vCPUs (AMD EPYC, Intel Xeon).", "optB88-vdW single point on a slab in our DFT code, with a search for lower electronic states, 2 runs (96 to 102 atoms): 31 to 87 s each on 16 vCPUs (AMD EPYC, Intel Xeon).", "RPBE single point on a slab in our DFT code, with a search for lower electronic states, 2 runs (96 to 102 atoms): 21 to 69 s each on 16 vCPUs (AMD EPYC, Intel Xeon).", "searches for saddles and their ends with a learned potential, and not DFT (102 atoms): 20 s on one shared H100.", "rev-vdW-DF2 force constants of an adsorbate by finite differences in our DFT code (102 atoms): 985 s on 16 vCPUs (AMD EPYC)."]}